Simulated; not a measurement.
{"formula": "ErTaO4", "space_group": "C2/c", "property": "refractive index and optical absorption", "method": {"name": "r²SCAN by independent particles, moved to HSE06's gap, without excitons, local fields, phonons or spin–orbit coupling", "program": "our DFT code"}, "notes": ["The 4f electrons of Er are held in the core, so every transition from or to them is missing, and the real crystal can absorb light below these onsets.", "The onsets share the error of HSE06's gap. In our tests on 35 oxides of early transition metals to which it gave over 4 eV, HSE06's gap was always wider than the measured one, mostly an edge of absorption, by 1.0 eV on average.", "Coordinates of k are in the reciprocal axes of the conventional cell.", "The remaining notes are on the crystal's structure and ground state.", "Er is calculated as trivalent, with its 4f electrons held in the core, so their moment and levels are left out. Its PAW file is pslibrary's, regenerated with an added f projector that was set by agreement with VASP.", "The gap in r²SCAN is usually too narrow, but the 4f levels that are left out, above all Pr's and Tb's, can really lie inside a wide gap, and make the real one narrower still.", "The ground state's values with spin–orbit coupling are our DFT code's without it, plus the changes that VASP finds in r²SCAN, since our DFT code can't add it with our PAW files that hold 4f electrons in the core."], "structure": {"cell": {"a": 6.944, "b": 10.861, "c": 5.038, "beta": 130.93}, "sites": [["Er", "4e", 0, 0.1311, 0.25], ["Ta", "4e", 0, 0.603, 0.25], ["O", "8f", 0.1598, 0.289, 0.6605], ["O", "8f", 0.2452, 0.4687, 0.2148]], "relaxed_in": "r²SCAN", "starting_structure": "a calculated one from the Materials Project"}, "values": {"refractive_index_at_long_wavelengths": 2.04, "electronic_permittivity": 4.17, "refractive_index_at_589_nm": 2.08, "refractive_index_at_589_nm_by_polarisation": {"at 54° from a": 2.04, "along b": 2.04, "at 13° from c": 2.14}, "birefringence_at_long_wavelengths": 0.093, "birefringence_at_589_nm": 0.1, "abbe_number": 44, "onset_of_direct_absorption_at_1_per_μm_eV": 6.04, "onset_above_band_gap_eV": 0.28, "onset_of_direct_absorption_at_10_per_μm_eV": 6.26, "direct_absorption_at_589_nm_per_μm": 0, "efficiency_of_an_ideal_solar_cell_0.5_μm_thick_by_direct_absorption_percent": 0.0}, "ground_state": {"method": "r²SCAN", "program": "our DFT code", "energy_above_hull_meV_per_atom": 0, "magnetic_order_without_4f_moments": "none"}, "notes_on_the_results": {"notes": ["Every transition is moved up by 1.09 eV, which makes the least direct gap 5.91 eV, as in HSE06. The band gap in HSE06 is 5.75 eV, and without phonons nothing is absorbed between the two.", "The transition across r²SCAN's least direct gap, at the zone-boundary point k = (0, 1, 0), is forbidden or nearly so: its Kane energy 2|p|²/m is under 0.01 eV. The first transition at that point whose mean Kane energy is 1 eV or more lies 0.13 eV higher.", "Some polarisation reaches 1 per μm at 5.97 eV, and at 6.14 eV all of them do, a spread of 0.17 eV. The first polarisation lies at 64° from a and the last at 11° from a, 53° apart.", "Up to 13 eV, the mean ε₂, smoothed, has peaks of 5.2 at 7.2 eV, 4.6 at 7.9 eV and 6.4 at 10.5 eV."], "on_the_method": {"known_error": "We have no test with 4f electrons held in the core, and in our tests on 54 other crystals with direct gaps over 1.2 eV, it missed the refractive index measured below the gap by 3% on average."}}, "run_times": {"this_property": ["Our DFT code, HSE06 single point with band energies (12 atoms, 45 k-points, bands at 8 k-points): 88 s on 16 vCPUs (AMD EPYC).", "Our DFT code, r²SCAN single point with independent-particle optics, 2 runs (12 atoms, 128 k-points): 16 s (1 k-point for the optics, 42 empty bands) and 5.2 min (54 empty bands) on 4 vCPUs (AMD EPYC).", "Together these used 45 vCPU-minutes."]}}